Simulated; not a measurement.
{"formula": "Ag2MgSiSe3S", "space_group": "Cm", "property": "Seebeck coefficient against doping and temperature", "of": {"carriers": "electrons"}, "method": {"name": "Boltzmann equation at a constant relaxation time, on r²SCAN's bands with spin–orbit coupling", "program": "The DFT code and BoltzTraP2 26.3.1", "known_error": "In our only tests with gaps over 1 eV in r²SCAN, on three oxides and TiCoSb, whose gaps reach 2.2 eV, it fell short of all 14 measured coefficients, typically by a third."}, "notes": ["BoltzTraP2 interpolated the bands from 320 k-points that symmetry leaves distinct, and misses further points near the edges by about 1 meV.", "Each mass is that of one parabolic band with as many electrons and the same conductivity or Seebeck coefficient.", "The values without an axis are for grains of all orientations side by side. In so low a symmetry the axes are the conductivity's principal ones, which are found anew at each doping and temperature.", "While one sign of carrier conducts, the coefficient depends on how the relaxation time changes with energy, and not on its length. The second set of values has scattering in proportion to the density of states, which in doped crystals missed measurements by more, nearly always falling short, and sometimes had the wrong sign.", "The highest power factor is sought among the dopings of 10¹⁷ to 10²¹ per cm³ that give the coefficient the carriers' own sign, and leave the Fermi level within 0.5 eV of the gap.", "Doping only moves the Fermi level in the static crystal's bands, which is crude at 10²¹ per cm³. Phonon drag and polarons are left out, and whether the crystal can be so doped or so heated isn't calculated.", "The remaining notes are on the crystal's structure and ground state.", "r²SCAN puts Cu's and Ag's filled d levels too high, so such a compound's gap is typically 0.6 to 1.1 eV too narrow, and can close."], "caution": "Some of these results are doubtful; see the notes after them.", "structure": {"cell": {"a": 7.998, "b": 8.095, "c": 7.183, "beta": 123.52}, "sites": [["Ag", "4b", 0, 0.2327, 0], ["Mg", "2a", 0.4898, 0, 0.482], ["Si", "2a", 1.0006, 0, 0.4858], ["Se", "2a", 0.6573, 0, 0.2548], ["Se", "4b", 0.1082, 0.2273, 0.7121], ["S", "2a", 0.1167, 0, 0.2787]], "relaxed_in": "r²SCAN", "starting_structure": "a calculated one from the Open Quantum Materials Database"}, "values": {"net_doping_per_cm3": [1e+18, 1e+19, 1e+20, 1e+21], "seebeck_coefficient_microvolt_per_K": {"300 K": [-284, -115, -31, null], "600 K": [-376, -189, -61, null], "900 K": [-432, -240, -91, null]}, "seebeck_coefficient_with_scattering_by_density_of_states_microvolt_per_K": {"300 K": [-233, -77, -10, null], "600 K": [-320, -138, -23, null], "900 K": [-372, -182, -38, null]}, "seebeck_coefficient_by_axis_microvolt_per_K": {"best conducting": {"300 K": [-284, -114, -30, null], "600 K": [-375, -188, -60, null], "900 K": [-431, -240, -90, null]}, "second": {"300 K": [-284, -114, -30, null], "600 K": [-375, -188, -60, null], "900 K": [-431, -239, -90, null]}, "third": {"300 K": [-285, -116, -32, null], "600 K": [-377, -191, -63, null], "900 K": [-434, -243, -93, null]}}, "conductivity_over_relaxation_time_1e18_per_ohm_m_s": {"300 K": [0.14, 1.3, 10, null], "600 K": [0.13, 1.2, 9.9, null], "900 K": [0.12, 1.2, 9.5, null]}, "conductivity_over_relaxation_time_by_axis_1e18_per_ohm_m_s": {"best conducting": {"300 K": [0.15, 1.4, 11, null], "600 K": [0.14, 1.3, 10, null], "900 K": [0.13, 1.2, 9.9, null]}, "second": {"300 K": [0.14, 1.3, 10, null], "600 K": [0.13, 1.3, 10, null], "900 K": [0.12, 1.2, 9.5, null]}, "third": {"300 K": [0.13, 1.2, 9.6, null], "600 K": [0.12, 1.1, 9.4, null], "900 K": [0.11, 1.1, 9.0, null]}}, "undoped_seebeck_coefficient_microvolt_per_K": {"900 K": -568}, "undoped_seebeck_coefficient_with_scattering_by_density_of_states_microvolt_per_K": {"900 K": -738}, "undoped_seebeck_coefficient_by_axis_microvolt_per_K": {"best conducting": {"900 K": -391}, "second": {"900 K": -644}, "third": {"900 K": -715}}, "undoped_conductivity_over_relaxation_time_1e18_per_ohm_m_s": {"900 K": 0.0018}, "undoped_conductivity_over_relaxation_time_by_axis_1e18_per_ohm_m_s": {"best conducting": {"900 K": 0.002}, "second": {"900 K": 0.0018}, "third": {"900 K": 0.0015}}, "undoped_carriers_of_each_sign_per_cm3": {"900 K": 1.3e+16}, "fermi_level_above_the_conduction_band_bottom_eV": {"300 K": [-0.02, 0.08, 0.34, null], "600 K": [-0.09, 0.05, 0.33, null], "900 K": [-0.2, 0.0, 0.31, null]}, "conductivity_mass_in_electron_masses": {"300 K": [0.2, 0.21, 0.28, null], "600 K": [0.22, 0.23, 0.28, null], "900 K": [0.24, 0.24, 0.3, null]}, "seebeck_mass_in_electron_masses": {"300 K": [0.19, 0.2, 0.22, null], "600 K": [0.2, 0.2, 0.22, null], "900 K": [0.21, 0.21, 0.23, null]}, "highest_power_factor_over_relaxation_time_1e10_W_per_m_K2_s": {"300 K": 1.8, "600 K": 4.8, "900 K": 8.5}, "doping_at_that_power_factor_per_cm3": {"300 K": 7e+18, "600 K": 2e+19, "900 K": 4e+19}, "seebeck_coefficient_at_that_power_factor_microvolt_per_K": {"300 K": -136, "600 K": -136, "900 K": -139}, "gap_of_these_bands_eV": 1.35}, "ground_state": {"method": "r²SCAN", "program": "dft", "energy_above_hull_meV_per_atom": 54, "magnetic_order": "none"}, "notes_on_the_results": {"notes": ["The bands have a gap of 1.35 eV, against a gap of 1.36 eV without spin–orbit coupling.", "Within 0.3 eV of their bottom, the conduction bands have minima at Γ (one valley).", "The undoped values hang on the gap, and the coefficient above all on the assumption that electrons and holes have the same relaxation time. At 900 K they hold only for a perfect crystal, since a real one's defects can outnumber so few carriers. At 900 K the coefficient can be tens of μV/K off, since the sums count no state over 18 kT from the Fermi level. At 300 and 600 K the gap is too wide for the sums to give them.", "A null Seebeck coefficient at one doping is where the Fermi level would lie over 0.5 eV beyond the gap, which wasn't calculated."]}, "run_times": {"this_property": ["r²SCAN+SOC single point with band energies, 4 runs (8 atoms, 60 k-points): from 11 s (bands at 5 k-points) to 38 s (bands at 177 k-points) on 16 vCPUs (AMD EPYC), summing to 95 s.", "BoltzTraP2, band interpolation and Boltzmann transport (8 atoms, 10 bands, 320 irreducible k-points): 22 s on 4 vCPUs (AMD EPYC).", "BoltzTraP2, band interpolation and search for valleys (8 atoms, 10 bands, 320 irreducible k-points): 18 s on 4 vCPUs (AMD EPYC).", "Together these used 28 vCPU-minutes."]}}